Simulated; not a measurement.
{"material": "amorphous Al₅₃Si₂₈Li₁₁Sr₈ oxide", "nominal_atomic_percent": {"Al": 21.29, "Li": 4.42, "O": 59.84, "Si": 11.24, "Sr": 3.21}, "how_its_cells_were_made": "The learned potential PET-MAD-S 1.6 cooled 6 melts of about 101 atoms (starting temperature 3500 to 4200 K) at 96 to 120 K/ps, with its pressure corrected to DFT's, to 45% of their starting temperature, and then to 300 K in a few ps. VASP, in r²SCAN+rVV10 without spin, then relaxed each glass's atoms and volume at 0 K. Springs kept the hot anions from pairing. So fast a quench leaves more disorder than a real glass has, and the composition may really crystallise or unmix.", "cell": "Number 5 of 6. One cell's values scatter about the glass's.", "atoms_in_the_cell": {"Al": 22, "Li": 4, "O": 62, "Si": 12, "Sr": 3}, "structure": {"method": "A learned potential's quench, last relaxed in r²SCAN+rVV10 by our DFT code.", "cubic_cell_side_angstrom": 10.946, "positions_angstrom": {"Al": [[2.14, 0.02, 1.07], [6.17, 2.96, 9.6], [1.39, 6.03, 2.52], [8.37, 5.89, 2.7], [0.73, 0.4, 8.61], [9.09, 1.4, 7.28], [7.85, 4.0, 7.64], [2.45, 10.86, 4.24], [0.36, 10.7, 5.93], [7.09, 8.8, 3.02], [1.6, 3.5, 0.5], [0.92, 7.92, 0.3], [8.12, 0.02, 2.31], [10.65, 3.57, 6.23], [4.35, 9.6, 9.74], [9.06, 7.47, 9.64], [7.41, 10.59, 5.58], [4.29, 4.68, 0.72], [1.83, 7.87, 5.32], [5.62, 2.17, 6.31], [7.26, 5.41, 10.68], [10.13, 5.23, 0.32]], "Li": [[6.24, 7.5, 5.88], [4.38, 10.55, 6.52], [3.97, 5.96, 4.85], [6.75, 8.82, 0.05]], "O": [[8.26, 10.09, 10.29], [5.9, 8.34, 4.18], [7.07, 5.07, 3.54], [9.28, 7.33, 5.35], [5.89, 4.22, 0.11], [5.53, 5.8, 5.63], [0.09, 3.86, 10.76], [1.78, 7.44, 7.01], [1.18, 9.52, 1.02], [2.72, 2.93, 4.41], [3.4, 10.86, 10.62], [8.5, 1.13, 5.62], [6.46, 2.84, 7.74], [0.09, 6.46, 1.3], [0.72, 6.95, 4.22], [9.4, 3.13, 7.47], [9.8, 5.44, 3.58], [10.62, 0.41, 4.28], [8.46, 1.62, 3.01], [1.95, 0.85, 5.68], [3.54, 9.14, 8.25], [1.6, 7.76, 9.58], [1.39, 3.29, 6.71], [4.06, 3.6, 2.16], [4.5, 2.3, 9.78], [10.14, 8.52, 10.69], [2.33, 7.13, 1.34], [8.23, 7.6, 2.57], [5.9, 10.26, 9.41], [8.0, 10.09, 3.91], [7.44, 8.98, 6.34], [4.06, 8.69, 2.41], [4.02, 10.2, 4.6], [10.0, 6.02, 9.74], [2.17, 1.82, 0.35], [7.07, 1.59, 10.32], [9.92, 9.64, 6.07], [6.08, 3.21, 4.95], [9.59, 10.56, 1.48], [2.18, 1.34, 8.75], [10.78, 5.32, 6.17], [10.76, 0.94, 7.21], [7.52, 4.38, 9.29], [4.77, 6.22, 1.4], [3.47, 7.7, 4.84], [3.92, 2.29, 6.64], [2.39, 0.48, 2.67], [1.45, 4.07, 2.2], [4.42, 8.29, 10.84], [10.74, 0.17, 10.04], [7.86, 4.84, 6.14], [6.79, 9.97, 1.72], [1.38, 9.51, 4.88], [2.83, 4.52, 10.72], [2.76, 5.46, 3.6], [8.47, 5.09, 1.07], [7.98, 0.44, 8.11], [10.14, 2.94, 4.72], [1.11, 9.83, 7.78], [7.47, 7.1, 10.33], [5.96, 0.49, 5.99], [9.19, 7.91, 8.0]], "Si": [[2.81, 3.9, 3.16], [2.01, 8.54, 8.21], [8.97, 8.46, 6.54], [3.17, 1.47, 10.0], [10.3, 6.17, 4.9], [9.48, 1.55, 4.32], [9.8, 10.12, 10.87], [6.61, 4.78, 5.1], [2.49, 2.39, 5.95], [3.92, 7.57, 1.24], [4.36, 8.75, 4.0], [7.25, 0.19, 9.52]], "Sr": [[1.12, 5.34, 8.63], [6.46, 3.0, 2.44], [10.38, 9.07, 3.28]]}}, "density": {"method": "The volume that VASP's r²SCAN+rVV10 gave after the learned potential's quench.", "known_error": "It was 4% from the measured density (root mean square) in 45 oxide glasses and dense films.", "g_per_cm3": 2.8}, "thermal_conductivity": {"method": "Calculated by the harmonic theory of Allen and Feldman, in r²SCAN+rVV10 without spin, by our plane-wave PAW DFT code. That relaxed the cell's atoms again at its volume, to 0.003 eV/Å, and found its force constants by perturbation theory, at 500 eV and Γ. They were interpolated to 4×4×4 wavevectors, with the long-ranged forces of the Born charges. A mode's diffusivity sums its couplings to the others by the heat flux, and we gave that sum's delta function a Gaussian's standard deviation of 1.4 meV, which is four spacings of the lower half of the modes. The modes have Bose–Einstein statistics, and the structure is frozen at every temperature. Anharmonicity, the long free paths of sound waves, any electrons' heat and a film's interfaces are left out.", "known_error": "It usually reads low, and it failed its check on films. For about 55 bulk oxide glasses at room temperature, it gave a median 0.8 of the measured value, and 0.65 to 1.1 for eight in ten. About a quarter of those were measured as diffusivities, which we multiplied by our own heat capacities. For 19 oxide and nitride films the median was 0.8 too, but that range was 0.5 to 1.6, and it predicted the changes between one laboratory's films no better than assuming none. In–Zn and In–Ga–Zn oxides read 0.45 to 0.75, and no oxide of Hf or Zr could be checked. Other temperatures are nearly unchecked, and the cold values can be much lower still, as Si₃N₄'s was at 100 K.", "at_300_k_w_per_m_k": 0.972, "along_x_y_and_z_at_300_k_w_per_m_k": [1.02, 0.959, 0.933], "by_temperature_w_per_m_k": {"100 K": 0.435, "150 K": 0.639, "200 K": 0.787, "250 K": 0.894, "300 K": 0.972, "400 K": 1.08, "500 K": 1.14, "600 K": 1.18}}, "dielectric_response": {"method": "Perturbation theory in r²SCAN+rVV10 by our DFT code, on a shifted 2×2×2 mesh, with the ions' part from the harmonic modes at Γ. One soft mode can dominate that part in a cell.", "known_error": "These weren't themselves checked against measurements. In 356 oxide cells both constants were a median 2% above those of a method in VASP, whose static constant erred by about 25% against measured oxides. That one was 1.6 to 1.8 times too high for five of nine films with much La or Zr, and only 0.4 to 0.6 of the four highest measured constants, those of Nb₂O₅, SrTa₂O₆, LaLuO₃ and a bismuth borate.", "electronic_dielectric_constant": 2.51, "static_dielectric_constant": 7.12, "mean_born_charges_e": {"Al": 2.64, "Li": 1.07, "O": -1.72, "Si": 3.07, "Sr": 2.44}}, "run_times": ["r²SCAN+rVV10 relaxation, perturbation theory with a field and Allen–Feldman sums in our DFT code (103 atoms): 433 s on 16 vCPUs (AMD EPYC)."]}